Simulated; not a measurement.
{"formula": "BaBi2B4O10", "space_group": "P2_1/c", "property": "point defect", "of": {"defect": "Be on B's site", "site": ["B", "4e", 0.1971, 0.1292, 0.659]}, "method": {"name": "HSE06 supercell at one k-point, with the atoms held where r²SCAN left them after a search in PBEsol, and corrected for its size", "program": "VASP 6.6.1, with our DFT code for the band gap and the permittivities, and pydefect 0.10.1 for the correction", "known_error": "Only two deep acceptors' levels were checked, which were 0.06 and 0.13 eV deeper than measured; it binds localised holes less deeply than our study in r²SCAN, by up to 2 eV in the widest gaps."}, "notes": ["This Be has no valence electron left to give once the defect's charge is −1, so at +1 the further holes are on the host's atoms. Only the nearest neighbours are listed, so longer bonds may be left out.", "In such a compound of Bi, HSE06's gap may be too wide as well as too narrow, and the levels' depths err with it.", "The remaining notes are on the crystal's structure and ground state.", "With spin–orbit coupling a gap in r²SCAN is usually too narrow, so it needn't be nearer the real one than the gap without."], "caution": "Some of these results are doubtful; see the notes after them.", "structure": {"cell": {"a": 10.173, "b": 6.392, "c": 12.491, "beta": 102.99}, "sites": [["Ba", "4e", 0.1276, 0.0936, 0.3765], ["Bi", "4e", 0.273, 0.6493, 0.6283], ["Bi", "4e", 0.4834, 0.178, 0.6169], ["B", "4e", 0.0063, 0.1094, 0.1048], ["B", "4e", 0.1971, 0.1292, 0.659], ["B", "4e", 0.2166, 0.5842, 0.3276], ["B", "4e", 0.3879, 0.2049, 0.8297], ["O", "4e", 0.0556, 0.5818, 0.6374], ["O", "4e", 0.0889, 0.2353, 0.5766], ["O", "4e", 0.1264, 0.6641, 0.3996], ["O", "4e", 0.1323, 0.0083, 0.73], ["O", "4e", 0.2733, 0.5024, 0.0966], ["O", "4e", 0.2874, 0.7272, 0.7982], ["O", "4e", 0.2889, 0.2124, 0.2257], ["O", "4e", 0.313, 0.0653, 0.8885], ["O", "4e", 0.4385, 0.124, 0.4054], ["O", "4e", 0.4959, 0.0965, 0.7901]], "relaxed_in": "r²SCAN", "starting_structure": "a calculated one from the Materials Project"}, "values": {"host_band_gap_eV": 4.7, "stable_charges": null, "transition_levels": [{"charges": "+1/0", "above_valence_band_eV": null, "below_conduction_band_eV": null}, {"charges": "0/-1", "above_valence_band_eV": null, "below_conduction_band_eV": null}]}, "ground_state": {"method": "r²SCAN", "program": "our DFT code", "energy_above_hull_meV_per_atom": 0, "magnetic_order": "none"}, "notes_on_the_results": {"notes": ["Charges from +1 to −1 were calculated, in a supercell of 136 atoms whose images lie 12.0 Å apart. There, at one mean-value k-point, away from Γ, VASP relaxed eleven defect structures with PBEsol, and then, with r²SCAN, the best at each charge that the defect held. A relaxation stops, often at its first step in the second functional, once it is predicted to gain under 4 meV more in the first or 8 meV in the second, and that gain is counted. One that runs out of steps may have up to 50 meV left. The size correction (after Kumagai and Oba) uses a static permittivity of 11.1 to 16.0 by axis. Of three sites it is on the one that is lowest at a charge of −1, by 0.14 and 0.25 eV in PBEsol. Its other charges were started only there, and on another site its levels may differ. Of the four sites that B has, only three were calculated.", "VASP then ran HSE06 on three of the defect's structures and on the perfect cell, with the atoms held. Those are the states that were stable in r²SCAN or might become so, and the hybrid hasn't tested any other charge. The valence-band top is the perfect cell's highest level, moved by r²SCAN's step from its k-point to the true top, and the gap of 4.7 eV is HSE06's by our DFT code. These values leave out spin–orbit coupling, which narrows the ground state's gap by 0.41 eV.", "As the Fermi level rises through the gap, the defect's charge seems to go from +1 to 0, then −1. (+1/0) isn't settled: at a charge of 0, the study in r²SCAN, with self-interaction taken out, traps its hole, and the hybrid binds it less than that study does, and by under 0.6 eV if at all, on a structure from that study. The charge of +1 may not be stable at all, since the state at a charge of 0 may lie lower. (0/−1) isn't settled: at a charge of 0, the study in r²SCAN, with self-interaction taken out, traps its hole, and the hybrid binds it less than that study does, and by under 0.6 eV if at all, on a structure from that study. Whatever that state's energy, the charges +1 and −1 cross 0.54 eV above the valence-band top and 4.16 eV below the conduction-band bottom, so the acceptor level is at least that deep.", "Counting from the valence-band top, the study from r²SCAN's energies, in the same gap, has (0/−1) at 1.23 eV. That study's energy at a charge of 0 isn't plain r²SCAN's, whose self-interaction tends to spread a carrier. The trapped hole's energy is taken from its orbital, as calculated in the same structure without that carrier.", "At a charge of −1, it has 4 O at 1.56 to 1.66 Å, where B had 4 O at 1.44 to 1.50 Å. At a charge of +1, it has 4 O at 1.52 to 1.66 Å, where B had 4 O at 1.44 to 1.50 Å, and lies 0.3 Å off the site, and one O atom has moved 0.8 Å off its site, and two O have formed a bond of 1.51 Å.", "At a charge of +1, HSE06 leaves a force of 0.7 eV/Å, net of any in the perfect cell, on an atom, so that state might gain up to some tenths of an eV by relaxing. With self-interaction taken out, the study in r²SCAN traps a hole 1.23 eV from the valence-band top, at a charge of 0. Methods can differ by half an eV or more on such a carrier, even on one structure.", "These further numbers aren't settled. A state at a charge of 0 isn't counted, since a carrier is bound less than in r²SCAN with its self-interaction taken out. If it is counted, then by HSE06's own states, at +1, 0 and −1, (+1/0) lies 0.51 eV above the valence-band top, and (0/−1) lies 0.56 eV above the valence-band top.", "No starting structure put a second hole into the first one's distortion, so a state with two may lie lower than any here, which would deepen its level or add one.", "The remaining notes are on the crystal's structure and ground state.", "The ground state's band edges weren't searched for again with spin–orbit coupling, so its gap with that may be too wide.", "Without spin–orbit coupling, a wide gap in r²SCAN of an oxide of Bi is typically within about 10% of the measured edge of absorption."]}, "run_times": {"this_property": ["Our DFT code, r²SCAN single point (68 atoms, 18 k-points): 20 s on 16 vCPUs (AMD EPYC).", "Our DFT code, HSE06 single point with band energies (68 atoms, 12 k-points, bands at 2 k-points): 6.1 min on 32 vCPUs (AMD EPYC).", "Our DFT code, r²SCAN single point with band energies (68 atoms, 30 k-points, bands at 4 k-points): 18 s on 16 vCPUs (AMD EPYC).", "Our DFT code, r²SCAN DFPT Γ-point phonons, permittivity and Born charges with their ground state (68 atoms, 18 k-points, further k-points of its own for the field's response): 7.0 min on 16 vCPUs (AMD EPYC).", "pydefect, finite-size charge corrections, 18 runs: 2 to 6 s each on 4 vCPUs, summing to 69 s.", "Its runs, timed or not, include those on the perfect crystal, and the semilocal search for the defect's structures."]}}